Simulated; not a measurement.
{"formula": "SrLaRh", "space_group": "R-3m", "property": "Bader charges", "method": {"name": "r²SCAN+rVV10, with Bader's analysis of the density", "program": "our DFT code", "known_error": "In our tests on over 100 crystals, our DFT code's and VASP's mean charges of an element differed by 0.01 e in the median, and by about 0.3 e at most, in perchlorates, where our DFT code's match a calculation with all the electrons."}, "notes": ["A Bader charge is not an oxidation state: in a salt it's usually smaller, and in an alloy it also counts how the atoms share the space.", "Our own script averages the atoms' charges, and gives any maximum of the density on a bond between two like atoms of a non-metal or metalloid to those atoms.", "Electrons between the atoms, as in an electride, count as an atom's unless the density has a maximum there."], "structure": {"cell": {"a": 4.175, "c": 41.202}, "sites": [["Sr", "6c", 0, 0, 0.2119], ["La", "6c", 0, 0, 0.3767], ["Rh", "6c", 0, 0, 0.0757]], "relaxed_in": "r²SCAN+rVV10", "starting_structure": "a calculated one from the Alexandria database"}, "values": {"mean_charges_e": {"Sr": 0.94, "La": 0.95, "Rh": -1.89}, "mean_basin_volumes_Å3": {"Sr": 32.4, "La": 33.2, "Rh": 38.1}}, "ground_state": {"method": "r²SCAN+rVV10", "program": "our DFT code", "energy_above_hull_meV_per_atom": 127, "magnetic_order": "none"}, "run_times": {"this_property": ["Our DFT code, r²SCAN+rVV10 single point with Bader charges (6 atoms, 432 k-points): 34 s on 4 vCPUs (Intel Xeon)."]}}